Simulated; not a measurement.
{"formula": "Co7(HPO4)4(PO4)2", "space_group": "P-1", "property": "band gap and magnetic moments under pressure", "method": {"name": "r²SCAN+U (U = 2.3 eV on Co), from cells of slightly less and more volume with the shape and atoms relaxed, at 0 K", "program": "dft", "known_error": "In our tests of r²SCAN on nine mostly stiff crystals without moments, the gap's dE/d ln V was on average 1.0 eV from the measured one and its dE/dP 7 meV per GPa, though a soft crystal's error per GPa can be many times that, and those tests say nothing of a magnet's slopes."}, "notes": ["The remaining notes are on the crystal's structure and ground state.", "In our tests on oxides, the gap in r²SCAN with a U missed measured ones by 0.5 eV on average, and was about as often too wide as too narrow.", "r²SCAN+U can choose the wrong magnetic order, or give one to a crystal that really has none."], "caution": "Some of these results are doubtful; see the notes after them.", "values": {"gap_slope_with_pressure_meV_per_GPa": null, "gap_slope_with_log_volume_eV": null, "least_direct_gap_slope_with_log_volume_eV": null, "log_moment_slope_with_log_volume": 0.02, "hydrostatic_bulk_modulus_GPa": 113}, "structure": {"cell": {"a": 6.472, "b": 7.876, "c": 9.513, "alpha": 104.54, "beta": 109.31, "gamma": 101.13}, "sites": [["Co", "1a", 0, 0, 0], ["Co", "2i", 0.0522, 0.7128, 0.5136], ["Co", "2i", 0.2881, 0.8135, 0.2862], ["Co", "2i", 0.3867, 0.4594, 0.1098], ["H", "2i", 0.1789, 0.8742, 0.8089], ["H", "2i", 0.371, 0.4201, 0.5619], ["P", "2i", 0.0843, 0.5799, 0.827], ["P", "2i", 0.2262, 0.1445, 0.7794], ["P", "2i", 0.4115, 0.2316, 0.3722], ["O", "2i", 0.0158, 0.1701, 0.6635], ["O", "2i", 0.0522, 0.5435, 0.653], ["O", "2i", 0.1075, 0.7835, 0.9038], ["O", "2i", 0.1264, 0.543, 0.1658], ["O", "2i", 0.207, 0.9323, 0.727], ["O", "2i", 0.2249, 0.1868, 0.9466], ["O", "2i", 0.2585, 0.0509, 0.2388], ["O", "2i", 0.274, 0.2961, 0.4768], ["O", "2i", 0.3025, 0.5355, 0.9119], ["O", "2i", 0.3794, 0.7966, 0.5109], ["O", "2i", 0.4492, 0.2435, 0.7732], ["O", "2i", 0.4795, 0.3855, 0.3121]], "relaxed_in": "r²SCAN+U (U = 2.3 eV on Co)", "starting_structure": "a measured one from the Crystallography Open Database"}, "ground_state": {"method": "r²SCAN+U", "program": "dft", "energy_above_hull_meV_per_atom": 0, "band_gap_eV": 3.36, "magnetic_order": "antiferromagnetic"}, "notes_on_the_results": {"notes": ["With 2% less and more volume (steps of 0.02 in ln V), and the shape and atoms relaxed, in the same magnetic order, the pressure changes by +2.36 and −2.15 GPa, which is a bulk modulus of 113 GPa. Each 1% of volume changes a by 0.30%, b by 0.26% and c by 0.32%, and the angles too.", "The r²SCAN+U gap changes by +13 meV when squeezed and by −22 meV when stretched. Those make no single slope. The squeezed side alone gives a dE/d ln V of −0.64 eV and the stretched side −1.09, and neither counts as a result.", "The least direct gap changes by +15 meV when squeezed and by −23 meV when stretched. Those make no single slope. The squeezed side alone gives a dE/d ln V of −0.76 eV and the stretched side −1.16, and neither counts as a result.", "The integral of the spin density's size, which is 0.51 μB per atom, changes by −0.04% when squeezed and by +0.04% when stretched, so d ln m/d ln V is 0.02."]}, "run_times": {"this_property": ["r²SCAN+U relaxation in a fixed cell, 9 runs (82 atoms, 48 k-points, spin-polarised): from 8.8 min to 19 min (both of those: 6 steps) on 16 vCPUs (Intel Xeon), summing to 1.9 h.", "r²SCAN+U single point with band energies, 3 runs (82 atoms, 48 k-points, bands at 64 k-points, spin-polarised): 3.3 to 5.1 min each on 16 vCPUs (Intel Xeon), summing to 13 min.", "Together these used 34 vCPU-hours."]}}